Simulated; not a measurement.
{"formula": "RbTl2SbO4", "space_group": "Cm", "property": "relaxed structure and formation energy", "method": {"name": "r²SCAN", "program": "our DFT code", "known_error": "On oxides and halides in our tests, it missed measured formation enthalpies by 0.07 eV per atom and volumes by 1% on average. Its competing phases and elements may have used any of our builds. Put on one zero, their energies agreed within 0.13 meV per atom in nine of ten, but about one magnetic run in fifty ended in another state."}, "notes": ["The values with spin–orbit coupling rest on a further run, with no atom moved. All the others leave it out. In our tests on six compounds, our DFT code and VASP differed by 0.01 eV per atom on average in the coupling's effect on the formation energy.", "The hull is built from a list of measured and predicted phases of these elements, in the same method. Most of those were relaxed by a learned potential and then loosely by DFT, which in a few left the potential's cell as it was.", "Without spin–orbit coupling, which lowers free atoms of Tl, Pb, Bi and Po, the cohesive energy is too high.", "A label such as Tl1 counts that element's sites, in the structure's order.", "The formation energy is relative to bcc Rb, hcp Tl, rhombohedral Sb and O₂ molecules.", "Our list of phases has no other structure of this formula, so none was compared.", "The gap in r²SCAN is typically 20 to 30% too narrow, by our tests."], "structure": {"cell": {"a": 10.893, "b": 6.105, "c": 6.945, "beta": 128.65}, "sites": [["Rb", "2a", 0, 0, 0], ["Tl", "2a", 0.2152, 0, 0.7375], ["Tl", "2a", 0.4987, 0, 0.4152], ["Sb", "2a", 0.758, 0, 0.2082], ["O", "2a", 0.5569, 0, 0.1229], ["O", "2a", 0.9199, 0, 0.5492], ["O", "4b", 0.2848, 0.2465, 0.0798]], "relaxed_in": "r²SCAN", "before_relaxation": {"source": "a calculated one from the Alexandria database", "space_group": "P1", "cell": {"a": 6.188, "b": 6.438, "c": 6.497, "alpha": 68.4, "beta": 61.82, "gamma": 61.57}, "sites": [["Rb", "1a", 0, 0, 0], ["Tl", "1a", 0.2113, 0.3358, 0.2385], ["Tl", "1a", 0.5028, 0.3983, 0.5844], ["Sb", "1a", 0.7654, 0.6898, 0.7719], ["O", "1a", 0.0371, 0.4747, 0.9015], ["O", "1a", 0.5013, 0.5527, 0.8929], ["O", "1a", 0.6089, 0.9965, 0.8586], ["O", "1a", 0.9201, 0.7076, 0.4367]]}}, "values": {"formation_energy_eV_per_atom": -1.274, "energy_above_hull_meV_per_atom": 73, "cohesive_energy_eV_per_atom": 3.63, "band_gap_eV": 2.68, "gap_is_direct": true, "least_direct_gap_eV": 2.68, "density_g_per_cm3": 6.26, "volume_Å3_per_atom": 22.54, "magnetic_order": "none", "formation_energy_with_spin_orbit_eV_per_atom": -1.233, "band_gap_with_spin_orbit_eV": 2.63, "least_direct_gap_with_spin_orbit_eV": 2.63, "dimensions_of_bonding": 3, "is_polar": true, "nearest_neighbours_Å": {"Sb–O": 1.87, "Tl–O": 2.48, "Rb–O": 2.67}, "neighbours": {"Rb": "7 O (1 at 2.67, 4 at 3.13 and 2 at 3.17 Å)", "Tl1": "4 O (2 at 2.50, 1 at 2.61 and 1 at 2.93 Å) [TlO₄, all to one side, with angles of 71, 74, 91 and 158°]", "Tl2": "3 O (1 at 2.48 and 2 at 2.52 Å) [distorted TlO₃ trigonal pyramid]", "Sb": "4 O (1 at 1.87, 1 at 1.88 and 2 at 1.90 Å) [SbO₄ tetrahedron]", "O1": "1 Sb at 1.88 Å, 2 Tl at 2.48 and 2.93 Å and 2 Rb at 3.13 Å", "O2": "1 Sb at 1.87 Å, 1 Tl at 2.61 Å and 1 Rb at 2.67 Å", "O3": "1 Sb at 1.90 Å, 2 Tl at 2.50 and 2.52 Å and 2 Rb at 3.13 and 3.17 Å"}, "shortest_distances_of_other_pairs_Å": {"Tl–Tl": 3.65, "Tl–Sb": 3.68, "Rb–Sb": 3.71, "Rb–Tl": 3.76}, "lowest_mixture_of_other_formulas": [{"formula": "Tl5SbO5", "space_group": "Cmc2_1", "share_of_atoms": 0.55, "formation_energy_eV_per_atom": -1.041, "structure_is_from": "the Materials Project"}, {"formula": "RbSbO3", "space_group": "R-3", "share_of_atoms": 0.25, "formation_energy_eV_per_atom": -1.742, "structure_is_by_analogy": true}, {"formula": "Rb3SbO4", "space_group": "Pnma", "share_of_atoms": 0.2, "formation_energy_eV_per_atom": -1.695, "structure_is_from": "Alexandria"}], "energy_above_that_mixture_meV_per_atom": 73}, "notes_on_the_results": {"notes": ["DFT reaches this structure both by itself and after a learned potential has taken the relaxation's first steps. No distortion of lower symmetry was looked for, except any that an order of spins or orbitals brings, so the crystal may be unstable against one.", "The crystal's relaxation began in space group P1 with 8 atoms in the primitive cell, and ended within 0.03 Å of the higher symmetry of space group Cm.", "Through its 4 O, Tl1 shares a face with 1 Tl, and corners with 4 Sb. Through its 3 O, Tl2 shares a face with 1 Tl, and corners with 3 Sb. Through its 4 O, Sb shares corners with 7 Tl. That count leaves out Rb.", "No moments survive from a start with parallel spins.", "The band gap is direct, at the zone-boundary point k = (1, 0, −0.5). Here k is in the reciprocal axes of the conventional cell."]}, "run_times": {"relaxation_and_ground_state": ["The learned potential PET-MAD, first guess at the structure, which DFT may not use (8 atoms): 17 s on 4 vCPUs (AMD EPYC).", "Our DFT code, r²SCAN single point, 3 runs (8 atoms): from 8 s (48 k-points) to 21 s (4×4×4 k-mesh, spin-polarised) on 4 vCPUs, summing to 44 s.", "Our DFT code, r²SCAN relaxation, 2 runs (8 atoms): 14 s (4×4×4 k-mesh, 9 steps) and 18 s (6×6×6 k-mesh, 2 steps) on 16 vCPUs (Intel Xeon).", "Our DFT code, r²SCAN relaxation (8 atoms, 36 k-points, 8 steps): 12 s on 4 vCPUs (AMD EPYC).", "Our DFT code, r²SCAN single point with band energies (8 atoms, 4×4×4 k-mesh, bands at 228 k-points): 8 s on 16 vCPUs (Intel Xeon).", "Our DFT code, r²SCAN single point with band energies, 2 runs (8 atoms, 4×4×4 k-mesh): 14 s (bands at 24 k-points) and 16 s (bands at 15 k-points) on 4 vCPUs (Intel Xeon).", "Our DFT code, r²SCAN+SOC single point with band energies (8 atoms, 48 k-points, bands at 14 k-points): 17 s on 16 vCPUs (Intel Xeon).", "Together these used 22 vCPU-minutes."]}}